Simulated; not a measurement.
{"formula": "CsNpSe2F", "space_group": "P2_1/m", "property": "effective masses", "method": {"name": "r²SCAN+rVV10 without spin–orbit coupling or phonons, as the bare bands' conductivity masses, averaged over each edge's carriers at 300 K", "program": "The DFT code and BoltzTraP2 26.3.1"}, "notes": ["A carrier's mass is the harmonic mean over directions.", "The distance to the next band is the least at one k-point, among the states within 0.1 eV of the edge.", "The moments are held in their order, which a real crystal may have lost at 300 K. Another order, even of nearly the same energy, can halve or double a heavy mass.", "Values are capped at 50 mₑ. A heavier mass is only rough, and the interpolation's noise can make it far too light.", "In reality an actinide's 5f bands are much changed by spin–orbit coupling and by correlation, which are left out, so the figures for any edge that is made of them are only a rough guide.", "Coordinates of k are in the reciprocal axes of the conventional cell.", "The remaining notes are on the crystal's structure and ground state.", "A partly filled 5f shell has several states in r²SCAN, and a calculation can end in one that is up to 0.1 eV per atom above the lowest, with another gap and another ranking of the magnetic orders.", "The ground state's moments on neptunium are the spins alone, without the orbital moments that spin–orbit coupling brings. The real moments on neptunium, and their order, may be quite different, or they may vanish.", "r²SCAN puts the filled 5f levels of neptunium too high and the empty ones too low, so the real gap may be much wider than r²SCAN's.", "With spin–orbit coupling a gap in r²SCAN+rVV10 is usually too narrow, so it needn't be nearer the real one than the gap without.", "r²SCAN+rVV10 can choose the wrong magnetic order, or give one to a crystal that really has none."], "caution": "Some of these results are doubtful; see the notes after them.", "values": {"electron_mass_mₑ": 15, "electron_masses_by_direction_mₑ": {"along b": 5.1, "at 4° from c": "over 50", "at 4° from the normal to the bc plane": "over 50"}, "electron_density_of_states_mass_mₑ": 20, "effective_density_of_conduction_states_at_300_K_per_cm3": 2.3e+21, "conduction_bottom_at": "near k = (0.5, 0.4, −0.5)", "distance_to_the_next_conduction_band_of_its_spin_eV": 0.05, "hole_mass_mₑ": 3.3, "hole_masses_by_direction_mₑ": {"along b": 1.3, "at 9° from a": 12, "at 9° from the normal to the ab plane": 28}, "hole_density_of_states_mass_mₑ": 4.0, "effective_density_of_valence_states_at_300_K_per_cm3": 2e+20, "valence_top_at": "zone-boundary point k = (0, 0.5, 0.5)", "distance_to_the_next_valence_band_of_its_spin_eV": 0.23}, "structure": {"cell": {"a": 8.088, "b": 4.225, "c": 9.607, "beta": 105.44}, "sites": [["Cs", "2e", 0.2018, 0.25, 0.3199], ["Np", "2e", 0.3182, 0.25, 0.8355], ["Se", "2e", 0.673, 0.25, 0.3538], ["Se", "2e", 0.6846, 0.25, 0.9615], ["F", "2e", 0.0475, 0.25, 0.7769]], "relaxed_in": "r²SCAN+rVV10", "starting_structure": "a calculated one from the Alexandria database"}, "ground_state": {"method": "r²SCAN+rVV10", "program": "dft", "energy_above_hull_meV_per_atom": 12, "magnetic_order": "antiferromagnetic", "kind_of_order_is_decided_in_this_method": false}, "notes_on_the_results": {"notes": ["The conduction band comes within 0.02 eV of its bottom at the zone-boundary point k = (0, 0.5, 0.5) too.", "Electrons, whose edge lies at a point near k = (0.5, 0.4, −0.5): 5.13 mₑ along b, 1300 at 4° from c and 4900 at 4° from the normal to the bc plane, with a harmonic mean of 15.3. Their band comes within 0.02 eV of that edge at the zone-boundary point k = (0, 0.5, 0.5), where the gap counts as direct. Their density-of-states mass, with all bands and valleys, is 20.3 mₑ. At the edge's own wavevector, the next band of its spin lies 0.11 eV higher. Among the states within 0.1 eV of the edge, that vertical distance falls to about 0.05 eV.", "The gap of these bands, 1.00 eV, is well under HSE06's, 2.16, so their edges may be other states than the real ones, or have other shapes.", "The remaining notes are on the crystal's structure and ground state.", "The magnetic order is undecided, since the lowest states are too close to rank with confidence."], "on_the_method": {"known_error": "We have no test on magnets or on bands as narrow as its electrons' and holes', whose masses depend strongly on the functional, and whose real carriers often hop as small polarons."}}, "run_times": {"this_property": ["r²SCAN+rVV10 single point with band energies, 6 runs (10 atoms, 144 k-points, spin-polarised): from 3.8 min (bands at 1 k-point) to 9.0 min (bands at 320 k-points) on 16 vCPUs (Intel Xeon), summing to 44 min.", "BoltzTraP2, band interpolation and Boltzmann transport (10 atoms, 10 bands, 566 irreducible k-points): 6 s on 4 vCPUs (AMD EPYC).", "Together these used 12 vCPU-hours."]}}